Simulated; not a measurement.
{"formula": "CsTl(BH4)2", "space_group": "R-3m", "property": "relaxed structure and formation energy", "method": {"name": "r²SCAN", "program": "our DFT code", "known_error": "On compounds other than oxides and halides in our tests, it missed measured formation enthalpies by 0.06 eV per atom and volumes by 1.6% on average. Its competing phases and elements may have used any of our builds. Put on one zero, their energies agreed within 0.13 meV per atom in nine of ten, but about one magnetic run in fifty ended in another state."}, "notes": ["A learned potential took the relaxation's first steps, and DFT finished it. No distortion of lower symmetry was looked for, except any that an order of spins or orbitals brings, so the crystal may be unstable against one.", "The values with spin–orbit coupling rest on a further run, with no atom moved. All the others leave it out. In our tests on six compounds, our DFT code and VASP differed by 0.01 eV per atom on average in the coupling's effect on the formation energy.", "The hull is built from a list of measured and predicted phases of these elements, in the same method. Most of those were relaxed by a learned potential and then loosely by DFT, which in a few left the potential's cell as it was.", "Without spin–orbit coupling, which lowers free atoms of Tl, Pb, Bi and Po, the cohesive energy is too high.", "The formation energy leaves out zero-point energy, which matters with so much hydrogen.", "A label such as H1 counts that element's sites, in the structure's order.", "The formation energy is relative to bcc Cs, hcp Tl, α-rhombohedral B and H₂ molecules.", "Our list of phases has no other structure of this formula, so none was compared.", "The gap in r²SCAN is typically 20 to 30% too narrow, by our tests.", "With spin–orbit coupling a gap in r²SCAN is usually too narrow, so it needn't be nearer the real one than the gap without."], "structure": {"cell": {"a": 5.018, "c": 24.082}, "sites": [["Cs", "3a", 0, 0, 0], ["Tl", "3b", 0, 0, 0.5], ["B", "6c", 0, 0, 0.2435], ["H", "6c", 0, 0, 0.2945], ["H", "18h", 0.1332, 0.8668, 0.7734]], "relaxed_in": "r²SCAN", "before_relaxation": {"source": "a calculated one from the Alexandria database", "space_group": "R-3m", "cell": {"a": 5.028, "c": 24.341}, "sites": [["Cs", "3a", 0, 0, 0], ["Tl", "3b", 0, 0, 0.5], ["B", "6c", 0, 0, 0.2442], ["H", "6c", 0, 0, 0.2949], ["H", "18h", 0.1336, 0.8664, 0.7727]]}}, "values": {"formation_energy_eV_per_atom": -0.267, "energy_above_hull_meV_per_atom": 10, "cohesive_energy_eV_per_atom": 3.09, "band_gap_eV": 5.0, "gap_is_direct": true, "least_direct_gap_eV": 5.0, "density_g_per_cm3": 3.48, "volume_Å3_per_atom": 14.59, "magnetic_order": "none", "formation_energy_with_spin_orbit_eV_per_atom": -0.251, "band_gap_with_spin_orbit_eV": 4.57, "least_direct_gap_with_spin_orbit_eV": 4.57, "dimensions_of_bonding": 3, "is_polar": false, "nearest_neighbours_Å": {"B–H": 1.23, "Tl–H": 2.91, "Cs–H": 3.04}, "neighbours": {"Cs": "12 H (6 at 3.04 and 6 at 3.10 Å)", "Tl": "12 H at 2.91 Å", "B": "4 H at 1.23 Å", "H1": "1 B at 1.23 Å and 3 Cs at 3.04 Å", "H2": "1 B at 1.23 Å, 2 Tl at 2.91 Å and 1 Cs at 3.10 Å"}, "lowest_mixture_of_other_formulas": [{"formula": "CsBH4", "space_group": "F-43m", "share_of_atoms": 0.4, "formation_energy_eV_per_atom": -0.46, "structure_is_from": "the Materials Project"}, {"formula": "H2", "share_of_atoms": 0.3}, {"formula": "Cs2B12H12", "space_group": "Fm-3", "share_of_atoms": 0.217, "formation_energy_eV_per_atom": -0.427, "structure_is_from": "the Materials Project"}, {"formula": "Tl", "share_of_atoms": 0.083}], "energy_above_that_mixture_meV_per_atom": 10}, "notes_on_the_results": {"notes": ["Through its 12 H, Tl shares edges with 6 Tl and 6 B. Through its 4 H, B shares edges with 3 Tl. That count leaves out Cs.", "No moments survive from a start with parallel spins.", "The band gap is direct, at the zone-boundary point k = (0, 0, 1.5). The valence bands are as high at a point near k = (0.3, 0.3, 1.43), to within 0.01 eV. Here k is in the reciprocal axes of the conventional cell."]}, "run_times": {"relaxation_and_ground_state": ["The learned potential PET-MAD, first guess at the structure, which DFT may not use (12 atoms): 10 s on 4 vCPUs (AMD EPYC).", "Our DFT code, r²SCAN single point, 2 runs (12 atoms): 7 s (64 k-points, spin-polarised) and 7 s (32 k-points) on 4 vCPUs (Intel Xeon).", "Our DFT code, r²SCAN relaxation (12 atoms, 64 k-points, 9 steps): 17 s on 4 vCPUs (Intel Xeon).", "Our DFT code, r²SCAN relaxation (12 atoms, 256 k-points, 2 steps): 6 s on 16 vCPUs (Intel Xeon).", "Our DFT code, r²SCAN single point with band energies, 4 runs (12 atoms, 64 k-points): from 8 s (bands at 50 k-points) to 9 s (bands at 15 k-points) on 4 vCPUs (Intel Xeon), summing to 34 s.", "Our DFT code, r²SCAN+SOC single point with band energies (12 atoms, 32 k-points, bands at 9 k-points): 13 s on 4 vCPUs (Intel Xeon).", "Our DFT code, r²SCAN+SOC single point with band energies (12 atoms, 32 k-points, with a search for the band edges over many further k-points): 6 s on 16 vCPUs (Intel Xeon).", "Together these used 9.1 vCPU-minutes."]}}